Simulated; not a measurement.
{"formula": "Fr2Rb3F6", "space_group": "C2/m", "property": "relaxed structure and formation energy", "method": {"name": "r²SCAN", "program": "our DFT code", "known_error": "On oxides and halides in our tests, it missed measured formation enthalpies by 0.07 eV per atom and volumes by 1% on average."}, "notes": ["The values with spin–orbit coupling rest on a further run, with no atom moved and the spins started along c. All the others leave it out. In our tests on six compounds, our DFT code and VASP differed by 0.01 eV per atom on average in the coupling's effect on the formation energy.", "The hull is built from a list of measured and predicted phases of these elements, in the same method. Most of those were relaxed by a learned potential and then loosely by DFT, which in a few left the potential's cell as it was.", "The states at the Fermi level are averaged over about 0.1 eV.", "A label such as Rb1 counts that element's sites, in the structure's order.", "The formation energy is relative to bcc Fr (a calculated form, as the solid has never been made), bcc Rb and F₂ molecules.", "Our list of phases has no other structure of this formula, so none was compared.", "Nearly all the compounds of Fr from which the hull is built are copies of like elements' compounds, so a missing competing phase is likelier than usual.", "Francium has no stable isotope, so this crystal is radioactive.", "Without a U, r²SCAN can turn an insulating oxide or halide with moments into a metal.", "r²SCAN can give a metal moments that are too large, or that the real one lacks, and can choose the wrong order."], "caution": "Some of these results are doubtful; see the notes after them.", "values": {"formation_energy_eV_per_atom": -2.539, "energy_above_hull_meV_per_atom": 72, "band_gap_eV": 0.0, "states_at_fermi_level_per_eV_per_atom": 0.76, "unenhanced_sommerfeld_coefficient_mJ_per_K2_per_mol_of_atoms": 1.79, "density_g_per_cm3": 4.55, "volume_Å3_per_atom": 27.12, "magnetic_order": "ferromagnetic", "kind_of_order_is_decided_in_this_method": false, "net_moment_μB_per_formula_unit": 1.0, "formation_energy_with_spin_orbit_eV_per_atom": -2.552, "band_gap_with_spin_orbit_eV": 0.0, "states_at_fermi_level_with_spin_orbit_per_eV_per_atom": 0.73, "dimensions_of_bonding": 3, "is_polar": false, "nearest_neighbours_Å": {"Rb–F": 2.75, "Fr–F": 2.93}, "neighbours": {"Fr": "6 F (2 at 2.93, 2 at 2.96 and 2 at 3.09 Å) [FrF₆ octahedron, angles 83 to 105°]", "Rb1": "6 F (2 at 2.75 and 4 at 2.83 Å) [RbF₆ octahedron, angles 82 to 98°]", "Rb2": "6 F (2 at 2.75, 2 at 2.81 and 2 at 2.88 Å) [RbF₆ octahedron, angles 80 to 102°]", "F1": "3 Rb (1 at 2.75 and 2 at 2.81 Å) and 2 Fr at 2.96 Å", "F2": "3 Rb (1 at 2.75, 1 at 2.83 and 1 at 2.88 Å) and 2 Fr at 2.93 and 3.09 Å"}, "shortest_distances_of_other_pairs_Å": {"Rb–Rb": 3.71}, "lowest_mixture_of_other_formulas": [{"formula": "RbF", "space_group": "Fm-3m", "share_of_atoms": 0.545, "formation_energy_eV_per_atom": -2.87, "structure_is_from": "the Materials Project"}, {"formula": "FrF2", "space_group": "I4/mmm", "share_of_atoms": 0.273, "formation_energy_eV_per_atom": -1.992, "structure_is_by_analogy": true}, {"formula": "FrF", "space_group": "Fm-3m", "share_of_atoms": 0.182, "formation_energy_eV_per_atom": -2.761, "structure_is_by_analogy": true}], "energy_above_that_mixture_meV_per_atom": 72}, "structure": {"cell": {"a": 7.256, "b": 12.062, "c": 7.25, "beta": 109.9}, "sites": [["Fr", "4g", 0, 0.1749, 0], ["Rb", "2c", 0, 0, 0.5], ["Rb", "4h", 0, 0.3464, 0.5], ["F", "4i", 0.2291, 0, 0.2659], ["F", "8j", 0.2306, 0.1776, 0.7119]], "relaxed_in": "r²SCAN", "before_relaxation": {"source": "a guess, made by putting other elements into another crystal's structure, with its cell estimated from like compounds, by learned potentials and a fit to DFT's volumes", "space_group": "C2/m", "cell": {"a": 7.17, "b": 12.238, "c": 7.234, "beta": 108.28}, "sites": [["Fr", "4g", 0, 0.1703, 0], ["Rb", "2c", 0, 0, 0.5], ["Rb", "4h", 0, 0.3442, 0.5], ["F", "4i", 0.2392, 0, 0.2689], ["F", "8j", 0.2264, 0.1759, 0.7146]]}}, "notes_on_the_results": {"notes": ["DFT reaches this structure both by itself and after a learned potential has taken the relaxation's first steps. No distortion of lower symmetry was looked for, except any that an order of spins or orbitals brings, so the crystal may be unstable against one.", "The relaxed crystal is itself among the listed phases, one built by analogy with a form of Cs₂Rb₃F₆.", "The magnetic order is undecided, since a rougher run with opposed spins, which are slight within the atomic spheres, ended near or below parallel spins and wasn't followed up."]}, "run_times": {"relaxation_and_ground_state": ["The learned potential PET-MAD, first guess at the structure, which DFT may not use (11 atoms): 14 s on 4 vCPUs (Intel Xeon).", "Our DFT code, r²SCAN single point, 6 runs (11 atoms): from 15 s (4×4×4 k-mesh, light settings) to 7.0 min (4×4×4 k-mesh, spin-polarised, light settings) on 4 vCPUs (Intel Xeon), summing to 12 min.", "Our DFT code, r²SCAN single point, 17 runs (spin-polarised): from 15 s (22 atoms, 32 k-points, light settings) to 2.9 min (22 atoms, 144 k-points) on 16 vCPUs (Intel Xeon), summing to 14 min.", "Our DFT code, r²SCAN relaxation, 2 runs (11 atoms, spin-polarised): 85 s (60 k-points, 6 steps) and 3.1 min (135 k-points, 8 steps) on 16 vCPUs (Intel Xeon).", "Our DFT code, r²SCAN single point with band energies, 2 runs (11 atoms, 288 k-points, spin-polarised): 61 s (bands at 28 k-points) and 2.1 min (bands at 227 k-points) on 16 vCPUs (Intel Xeon).", "Our DFT code, r²SCAN single point with density of states (11 atoms, 4×4×4 k-mesh, 8×8×8 k-mesh for the density of states, spin-polarised): 38 s on 16 vCPUs (Intel Xeon).", "Our DFT code, r²SCAN+SOC single point with density of states (11 atoms, 4×4×4 k-mesh, 8×8×8 k-mesh for the density of states): 2.9 min on 16 vCPUs (Intel Xeon).", "Together these used 7.4 vCPU-hours."]}}